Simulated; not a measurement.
{"formula": "Ta4AlC3", "space_group": "P6_3/mmc", "property": "surface energy and work function", "of": {"face": "(0 0 0 1)", "terminations": ["Ta, with C at 1.20 Å beneath it as cut", "Al, with Ta at 2.23 Å beneath it as cut"]}, "method": {"name": "r²SCAN on a slab", "program": "dft", "known_error": "In our r²SCAN tests, work functions were 0.2 eV too low on average and up to 0.7 (37 faces of 16 crystals), and five elements' mean surface energies within 21% of measurement; compounds' are untested."}, "notes": ["The surface stress is rough: in our test on one face of a metal, it went from 0.8 to 1.9 N/m with the mesh and the thickness.", "The cut breaks 36.3 Ta–Al (2.86 Å) bonds per nm², for the two new faces together.", "The slab's two sides differ, so its energy and stress are their means, and any pair of numbers is in the order of the terminations.", "The slab is bare and stoichiometric. A learned potential (PET-OMat) chose its cut and starting positions, from which r²SCAN relaxed it, with its middle held. A reconstruction may have been missed, and no other thickness was tried.", "The values leave out spin–orbit coupling.", "The remaining notes are on the crystal's structure and ground state.", "A crystal with this formula and space group has been made, but this one began from another, predicted structure, and needn't have the same arrangement of atoms."], "values": {"mean_surface_energy_J_per_m2": 2.56, "work_function_eV": [5.2, 4.17], "mean_tensile_surface_stress_averaged_over_directions_N_per_m": 1.7, "outer_atoms_move_out_from_slab_middle_A": [{"Ta": -0.03}, {"Al": 0.0}]}, "structure": {"cell": {"a": 3.089, "c": 24.616}, "sites": [["Ta", "4f", "1/3", "2/3", 0.0547], ["Ta", "4f", "1/3", "2/3", 0.6593], ["Al", "2c", "1/3", "2/3", 0.25], ["C", "2a", 0, 0, 0], ["C", "4e", 0, 0, 0.1104]], "relaxed_in": "r²SCAN", "starting_structure": "a calculated one from the Open Quantum Materials Database", "slab": {"atoms": 16, "thickness_A": 24.6, "surface_cell": {"a": 3.09, "b": 3.09, "gamma": 120.0}}}, "ground_state": {"method": "r²SCAN", "program": "dft", "energy_above_hull_meV_per_atom": 76, "magnetic_order": "none"}, "notes_on_the_results": {"notes": ["The remaining notes are on the crystal's structure and ground state.", "Another structure of this formula, a measured one (COD 4307746) in space group P6_3/mmc too but with its atoms arranged differently, lies 73 meV per atom below the crystal."]}, "run_times": {"this_property": ["The learned potential PET-OMat, first guess at the structure, which DFT may not use (16 atoms): 9 s on 4 vCPUs (AMD EPYC).", "The learned potential PET-OMat, screening and relaxations of candidate slabs, 4 runs: from 36 s (at most 112 atoms, 1 face) to 2.8 min (at most 112 atoms, 12 faces) on 16 vCPUs, summing to 5.7 min.", "r²SCAN relaxation in a fixed cell, 3 runs (cell with vacuum): from 10 s (16 atoms, 144 k-points, 4 steps) to 4.2 min (64 atoms, 24 k-points, 5 steps) on 16 vCPUs, summing to 6.5 min.", "r²SCAN single point, 6 runs: from 13 s (16 atoms, 972 k-points) to 3.9 min (64 atoms, 54 k-points, cell with vacuum) on 16 vCPUs (Intel Xeon), summing to 8.2 min.", "Together these used 5.5 vCPU-hours.", "These runs were for 3 cuts of its faces together."]}}